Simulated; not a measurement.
{"formula": "Ba4AsPO", "space_group": "Cmcm", "property": "shifts of the vibrations at Γ with pressure", "method": {"name": "harmonic modes at Γ, from force constants by displacements in r²SCAN+rVV10, in cells with 2% less and more volume, with the shape and atoms relaxed", "program": "The DFT code, with our own scripts for the modes and their slopes", "known_error": "In our tests on 14 insulators without moments, half of 62 measured slopes, all under 10 cm⁻¹ per GPa, were met within 0.4, and nine in ten within 1.1."}, "notes": ["A Grüneisen parameter is −d ln ν/d ln V, and a slope is that times the frequency over the bulk modulus, both at zero pressure and 0 K.", "A line whose frequency is imaginary or zero is given no shift.", "Under 50 cm⁻¹ neither a Grüneisen parameter nor a slope counts as a value, since a small error in the forces can change them much.", "In our tests, two codes' Grüneisen parameters differed by up to 0.15 for lines above 170 cm⁻¹, and mostly by up to 0.4 for those from 90 to 150, and none under 90 was compared. For a line near 90 cm⁻¹ that pressure softens fast, they were −5.9 and −4.4.", "Polar modes are taken at their transverse frequencies.", "A negative frequency is an imaginary one."], "caution": "Some of these results are doubtful; see the notes after them.", "structure": {"cell": {"a": 7.232, "b": 17.072, "c": 7.236}, "sites": [["Ba", "4c", 0, 0.0708, 0.25], ["Ba", "4c", 0, 0.4232, 0.25], ["Ba", "8d", 0.25, 0.25, 0], ["As", "4c", 0, 0.6135, 0.25], ["P", "4c", 0, 0.8847, 0.25], ["O", "4c", 0, 0.2551, 0.25]], "relaxed_in": "r²SCAN+rVV10", "starting_structure": "a calculated one from the Alexandria database"}, "values": {"highest_mode_slope_cm-1_per_GPa": null, "highest_mode_gruneisen_parameter": null, "least_gruneisen_parameter_of_modes_from_50_cm-1": null, "modes": [{"frequency_cm-1": -81, "symmetry": "B2u", "allowed_in": "infrared", "gruneisen_parameter": null, "slope_cm-1_per_GPa": null, "kinetic_energy_and_motion": "O 78%, Ba 19%; stretches Ba–O"}, {"frequency_cm-1": -33, "symmetry": "B1u", "allowed_in": "infrared", "gruneisen_parameter": null, "slope_cm-1_per_GPa": null, "kinetic_energy_and_motion": "Ba 94%"}, {"frequency_cm-1": -21, "symmetry": "Au", "allowed_in": "neither Raman nor infrared", "gruneisen_parameter": null, "slope_cm-1_per_GPa": null, "kinetic_energy_and_motion": "Ba 100%"}, {"frequency_cm-1": 14, "symmetry": "B3u", "allowed_in": "infrared", "gruneisen_parameter": null, "slope_cm-1_per_GPa": null, "kinetic_energy_and_motion": "Ba 92%"}, {"frequency_cm-1": 25, "symmetry": "B1u", "allowed_in": "infrared", "gruneisen_parameter": null, "slope_cm-1_per_GPa": null, "kinetic_energy_and_motion": "Ba 86%"}, {"frequency_cm-1": 32, "symmetry": "B3u", "allowed_in": "infrared", "gruneisen_parameter": null, "slope_cm-1_per_GPa": null, "kinetic_energy_and_motion": "Ba 84%, As 16%"}, {"frequency_cm-1": 35, "symmetry": "B1g", "allowed_in": "Raman", "gruneisen_parameter": null, "slope_cm-1_per_GPa": null, "kinetic_energy_and_motion": "Ba 98%"}, {"frequency_cm-1": 36, "symmetry": "Au", "allowed_in": "neither Raman nor infrared", "gruneisen_parameter": null, "slope_cm-1_per_GPa": null, "kinetic_energy_and_motion": "Ba 100%"}, {"frequency_cm-1": 59, "symmetry": "B3g", "allowed_in": "Raman", "gruneisen_parameter": null, "slope_cm-1_per_GPa": null, "kinetic_energy_and_motion": "Ba 98%"}, {"frequency_cm-1": 61, "symmetry": "B1g", "allowed_in": "Raman", "gruneisen_parameter": null, "slope_cm-1_per_GPa": null, "kinetic_energy_and_motion": "Ba 100%"}, {"frequency_cm-1": 63, "symmetry": "Ag", "allowed_in": "Raman", "gruneisen_parameter": null, "slope_cm-1_per_GPa": null, "kinetic_energy_and_motion": "Ba 74%, O 25%"}, {"frequency_cm-1": 68, "symmetry": "B3g", "allowed_in": "Raman", "gruneisen_parameter": null, "slope_cm-1_per_GPa": null, "kinetic_energy_and_motion": "Ba 95%"}, {"frequency_cm-1": 72, "symmetry": "B1u", "allowed_in": "infrared", "gruneisen_parameter": null, "slope_cm-1_per_GPa": null, "kinetic_energy_and_motion": "Ba 84%"}, {"frequency_cm-1": 77, "symmetry": "B3u", "allowed_in": "infrared", "gruneisen_parameter": null, "slope_cm-1_per_GPa": null, "kinetic_energy_and_motion": "Ba 51%, As 35%"}, {"frequency_cm-1": 78, "symmetry": "B2u", "allowed_in": "infrared", "gruneisen_parameter": null, "slope_cm-1_per_GPa": null, "kinetic_energy_and_motion": "Ba 91%"}, {"frequency_cm-1": 82, "symmetry": "B1u", "allowed_in": "infrared", "gruneisen_parameter": null, "slope_cm-1_per_GPa": null, "kinetic_energy_and_motion": "As 51%, Ba 46%"}, {"frequency_cm-1": 85, "symmetry": "B3u", "allowed_in": "infrared", "gruneisen_parameter": null, "slope_cm-1_per_GPa": null, "kinetic_energy_and_motion": "Ba 77%, As 23%"}, {"frequency_cm-1": 87, "symmetry": "B1g", "allowed_in": "Raman", "gruneisen_parameter": null, "slope_cm-1_per_GPa": null, "kinetic_energy_and_motion": "As 94%"}, {"frequency_cm-1": 89, "symmetry": "B3g", "allowed_in": "Raman", "gruneisen_parameter": null, "slope_cm-1_per_GPa": null, "kinetic_energy_and_motion": "As 90%"}, {"frequency_cm-1": 91, "symmetry": "Au", "allowed_in": "neither Raman nor infrared", "gruneisen_parameter": null, "slope_cm-1_per_GPa": null, "kinetic_energy_and_motion": "Ba 100%"}, {"frequency_cm-1": 97, "symmetry": "Ag", "allowed_in": "Raman", "gruneisen_parameter": null, "slope_cm-1_per_GPa": null, "kinetic_energy_and_motion": "Ba 71%, As 17%"}, {"frequency_cm-1": 100, "symmetry": "B3u", "allowed_in": "infrared", "gruneisen_parameter": null, "slope_cm-1_per_GPa": null, "kinetic_energy_and_motion": "Ba 82%"}, {"frequency_cm-1": 101, "symmetry": "B1u", "allowed_in": "infrared", "gruneisen_parameter": null, "slope_cm-1_per_GPa": null, "kinetic_energy_and_motion": "Ba 74%"}, {"frequency_cm-1": 111, "symmetry": "B1u", "allowed_in": "infrared", "gruneisen_parameter": null, "slope_cm-1_per_GPa": null, "kinetic_energy_and_motion": "P 71%, Ba 20%"}, {"frequency_cm-1": 112, "symmetry": "Ag", "allowed_in": "Raman", "gruneisen_parameter": null, "slope_cm-1_per_GPa": null, "kinetic_energy_and_motion": "Ba 42%, O 31%, As 24%"}, {"frequency_cm-1": 112, "symmetry": "B2u", "allowed_in": "infrared", "gruneisen_parameter": null, "slope_cm-1_per_GPa": null, "kinetic_energy_and_motion": "Ba 79%, As 19%"}, {"frequency_cm-1": 120, "symmetry": "B2u", "allowed_in": "infrared", "gruneisen_parameter": null, "slope_cm-1_per_GPa": null, "kinetic_energy_and_motion": "Ba 90%"}, {"frequency_cm-1": 126, "symmetry": "B3u", "allowed_in": "infrared", "gruneisen_parameter": null, "slope_cm-1_per_GPa": null, "kinetic_energy_and_motion": "P 72%, Ba 19%"}, {"frequency_cm-1": 136, "symmetry": "B1g", "allowed_in": "Raman", "gruneisen_parameter": null, "slope_cm-1_per_GPa": null, "kinetic_energy_and_motion": "P 92%"}, {"frequency_cm-1": 139, "symmetry": "B3g", "allowed_in": "Raman", "gruneisen_parameter": null, "slope_cm-1_per_GPa": null, "kinetic_energy_and_motion": "P 84%"}, {"frequency_cm-1": 142, "symmetry": "B2u", "allowed_in": "infrared", "gruneisen_parameter": null, "slope_cm-1_per_GPa": null, "kinetic_energy_and_motion": "As 57%, Ba 32%"}, {"frequency_cm-1": 156, "symmetry": "Ag", "allowed_in": "Raman", "gruneisen_parameter": null, "slope_cm-1_per_GPa": null, "kinetic_energy_and_motion": "As 57%, O 32%"}, {"frequency_cm-1": 184, "symmetry": "B2u", "allowed_in": "infrared", "gruneisen_parameter": null, "slope_cm-1_per_GPa": null, "kinetic_energy_and_motion": "Ba 82%"}, {"frequency_cm-1": 197, "symmetry": "B2u", "allowed_in": "infrared", "gruneisen_parameter": null, "slope_cm-1_per_GPa": null, "kinetic_energy_and_motion": "P 71%, Ba 25%"}, {"frequency_cm-1": 217, "symmetry": "Ag", "allowed_in": "Raman", "gruneisen_parameter": null, "slope_cm-1_per_GPa": null, "kinetic_energy_and_motion": "P 94%"}, {"frequency_cm-1": 265, "symmetry": "B1u", "allowed_in": "infrared", "gruneisen_parameter": null, "slope_cm-1_per_GPa": null, "kinetic_energy_and_motion": "O 86%; stretches Ba–O"}, {"frequency_cm-1": 265, "symmetry": "B3u", "allowed_in": "infrared", "gruneisen_parameter": null, "slope_cm-1_per_GPa": null, "kinetic_energy_and_motion": "O 86%; stretches Ba–O"}, {"frequency_cm-1": 410, "symmetry": "B1g", "allowed_in": "Raman", "gruneisen_parameter": null, "slope_cm-1_per_GPa": null, "kinetic_energy_and_motion": "O 99%; stretches Ba–O"}, {"frequency_cm-1": 411, "symmetry": "B3g", "allowed_in": "Raman", "gruneisen_parameter": null, "slope_cm-1_per_GPa": null, "kinetic_energy_and_motion": "O 99%; stretches Ba–O"}], "bulk_modulus_GPa": 45, "percent_change_of_axes_for_1_percent_of_volume": {"a": 0.3, "b": 0.4, "c": 0.31}}, "ground_state": {"method": "r²SCAN+rVV10", "program": "dft", "energy_above_hull_meV_per_atom": 8, "magnetic_order": "none"}, "notes_on_the_results": {"notes": ["An imaginary frequency means that in r²SCAN+rVV10 the crystal would distort along that vibration. Moving the atoms along the vibration at 81i cm⁻¹ would lower the space group to Amm2.", "No shift counts as a value, since the structure is unstable as calculated.", "Its harmonic spectrum, by frozen waves, has a mode of 81i cm⁻¹ at Γ, so the crystal may distort at 0 K, and all of this is for the undistorted structure.", "The remaining notes are on the crystal's structure and ground state.", "At its size, the gap in r²SCAN+rVV10 is typically 20 to 40% too narrow, by our tests, and can be under half the real one."]}, "run_times": {"this_property": ["r²SCAN+rVV10 relaxation in a fixed cell, 6 runs (14 atoms, 90 k-points): from 15 s (2 steps) to 24 s (4 steps) on 16 vCPUs (AMD EPYC), summing to 1.8 min.", "r²SCAN+rVV10 finite-difference Γ-point phonons with their ground state, 3 runs (14 atoms, 75 k-points): 3.0 to 9.4 min each on 16 vCPUs (Intel Xeon), summing to 16 min.", "Together these used 4.6 vCPU-hours."]}}